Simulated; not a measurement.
{"formula": "AlTi7N8", "space_group": "Fm-3m", "property": "Raman spectrum", "method": {"name": "harmonic modes at Γ, from force constants by perturbation theory in r²SCAN", "program": "The DFT code, with our own scripts for the modes and their symmetries", "known_error": "In our tests on 8 metals, half of 23 measured Raman lines were met within 2.1%, but three were 13 to 15% off."}, "notes": ["Only a few kinds of bond are examined in naming a mode's motion, so it may also stretch others.", "The lines' areas aren't calculated.", "The k-points can move a metal's low modes far: in our tests a denser mesh raised one by half in one metal, and made a large imaginary one real in another."], "caution": "Some of these results are doubtful; see the notes after them.", "structure": {"cell": {"a": 8.427}, "sites": [["Al", "4a", 0, 0, 0], ["Ti", "4b", 0.5, 0.5, 0.5], ["Ti", "24d", 0, 0.25, 0.25], ["N", "8c", 0.25, 0.25, 0.25], ["N", "24e", 0.2422, 0, 0]], "relaxed_in": "r²SCAN", "starting_structure": "an ordered model of a disordered alloy, made by putting other elements into a structure from the Materials Project or the Crystallography Open Database and relaxing it with the learned potential PET-OMat"}, "values": {"lines_allowed_by_symmetry": 4, "strongest_line_cm-1": null, "strongest_line_percent_of_area": null, "strongest_line_efficiency_1e-9_per_cm_per_sr": null, "total_efficiency_1e-9_per_cm_per_sr": null, "lines": [{"frequency_cm-1": 459, "symmetry": "Eg", "kinetic_energy_and_motion": "N 100%"}, {"frequency_cm-1": 559, "symmetry": "T2g", "kinetic_energy_and_motion": "N 100%; stretches Ti–N"}, {"frequency_cm-1": 631, "symmetry": "T2g", "kinetic_energy_and_motion": "N 100%; stretches Ti–N"}, {"frequency_cm-1": 635, "symmetry": "A1g", "kinetic_energy_and_motion": "N 100%"}], "optical_modes_by_where_symmetry_allows_them": {"Raman": "A1g + Eg + 2T2g", "infrared": "7T1u", "neither Raman nor infrared": "A2u + Eu + T1g + 3T2u"}}, "ground_state": {"method": "r²SCAN", "program": "dft", "energy_above_hull_meV_per_atom": 72, "magnetic_order": "none"}, "notes_on_the_results": {"notes": ["In r²SCAN the crystal has no gap, so any laser would be in resonance.", "Its harmonic spectrum, by frozen waves, has a mode of 60i cm⁻¹ at X, so the crystal may distort at 0 K, and all of this is for the undistorted structure."]}, "run_times": {"this_property": ["r²SCAN DFPT Γ-point phonons with their ground state (16 atoms, 9×9×9 k-mesh): 23 min on 16 vCPUs (AMD EPYC)."]}}